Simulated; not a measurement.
{"fragment": "Al(CH3)2Cl", "formula": "AlC2H6Cl", "face": "RuAl(100)", "about": "Part of a network of reactions for the thermal atomic layer deposition of RuAl on itself. The slab was cut from the crystal at rev-vdW-DF2's lattice (a = 2.993 Å), and is 8.8 Å thick, with its lowest 57% of atoms held and Al outermost. In rev-vdW-DF2 it had the lowest surface energy of 8 endings of 5 low-index faces that aren't polar, each in its smallest cell, at chemical potentials midway between those of the film's equilibria with its two neighbouring solids. In rev-vdW-DF2's tests of this slab with Cl, CO and an adatom, a finer k-mesh than the energies' moved an energy of adsorption by up to 0.02 eV (0.9%), a wider cell (where the site was the same) by 0.02 eV (0.9%), and more held layers by 0.02 eV (1.2%), where the percentages are of those energies' mean size.", "method": "Plane-wave PAW DFT. rev-vdW-DF2 made the structures and vibrations, from starts that learned potentials proposed, and r²SCAN+rVV10, optB88-vdW and RPBE are single points on those structures. optB88-vdW is close kin to rev-vdW-DF2, so their agreement shows little, and RPBE has no dispersion, so it binds large fragments too weakly. A star marks what is adsorbed. Each fragment is alone in its cell on a clean face, where a film that grows is crowded and rough. Energies are electronic, with no zero-point energy unless they say so. The slab is Al48Ru36, with its lowest 48 atoms held, in a cell of 1.07 nm² by 27.5 Å, with a dipole correction. Its k-mesh is 2×2 shifted for structures and 3×3 for energies, which are extrapolated from a Gaussian smearing of 0.2 eV. Each energy had a search for lower electronic states. rev-vdW-DF2's also tested for a magnet, and the other methods have spin only where it found one. Free molecules and solids were relaxed in rev-vdW-DF2 too, in cells and meshes of their own, and each method has one cutoff for them and the slab. Atoms count as bonded within 1.22 times the sum of their covalent radii plus 0.1 Å, and hollows of different stacking aren't told apart. Wavenumbers are with the slab held still, so by the reduced mass the stretch of a bond to one of its atoms is too low, by up to about half where that atom is much the lighter.", "search": "The learned potential PET-MAD relaxed 112 starts, which were made by bringing the free molecule down onto the face, and as that could put its centre on the slab, 48 more that were docked. It then tried 64 changes to the lowest. Another learned potential relaxed 144 more starts. DFT relaxed 2 of the proposed structures.", "known_errors": ["Against 9 binding energies of H, O and small molecules on Ru, Rh and Ir, derived from measurements, the mean absolute error was 0.33 eV (29% of the mean size) in rev-vdW-DF2, 0.49 (43%) in r²SCAN+rVV10, 0.33 (29%) in optB88-vdW and 0.29 (25%) in RPBE. In rev-vdW-DF2, all of them were too strong. RPBE's error is mostly that of NH₃ and two alkanes, which it binds too weakly or not at all. In rev-vdW-DF2, 7 differences between them of over 0.2 eV (0.61 on average) were 25% off, and 100% had the right sign. So rev-vdW-DF2 missed our pass mark (0.2 eV and 25%, with differences under 50% off and 85% right in sign). Trends between faces are barely tested. No measured case had a halogen, a precursor or a large ligand, or was on Mo or a compound.", "In all 26 whole reactions that were checked against tabulated enthalpies (of metal halides, carbonyls and RuO₄), all four methods put the way from the gaseous precursor to the film too far uphill, by a mean 1.6 to 1.9 eV a molecule (47% to 57% of the mean size). Their spread doesn't show this error, and how it's shared among the steps is unknown.", "A random 75 early fragments were searched again, about three times as hard and from another seed. In rev-vdW-DF2 that found a state over 0.1 eV lower (3% of a mean formation energy) in 6 of them, by at most 0.8 eV. The larger ones among them had had about 50 to 65 starts on PET-MAD, where later ones have 112."], "adsorption_energy_eV": {"reaction": "Al(CH3)2Cl(g) → Al(CH3)2Cl*", "rev-vdW-DF2": -1.77, "r²SCAN+rVV10": -1.95, "optB88-vdW": -1.79, "RPBE": -0.88, "range": "1.07 eV, 67% of their mean size (0.18 eV without RPBE)", "signs": "agree"}, "formation_energy_eV": {"reaction": "Al(solid) + 2 CH4(g) + HCl(g) → Al(CH3)2Cl* + 1.5 H2(g)", "rev-vdW-DF2": -1.63, "r²SCAN+rVV10": -1.73, "optB88-vdW": -1.86, "RPBE": -0.63, "range": "1.23 eV, 84% of their mean size (0.23 eV without RPBE)", "signs": "agree"}, "desorption": {"about": "Whole, by detailed balance with an ideal gas, assuming that every collision sticks with no barrier, on 15 sites a nm². It may react sooner. The adsorbate's atoms vibrate harmonically on a rigid slab, with imaginary modes and those under 50 cm⁻¹ raised to that, which understates the entropy of what is loosely bound.", "°C": [200, 300, 400], "rev-vdW-DF2_zero_point_change_on_adsorbing_eV": 0.03, "free_energy_of_adsorption_at_10_Pa_eV": {"rev-vdW-DF2": [-0.33, -0.04, 0.25], "r²SCAN+rVV10": [-0.51, -0.22, 0.07], "optB88-vdW": [-0.34, -0.05, 0.23], "RPBE": [0.56, 0.86, 1.14]}, "log10_rate_constant_per_s": {"rev-vdW-DF2": [0.4, 3.6, 5.7], "r²SCAN+rVV10": [-1.5, 2.0, 4.4], "optB88-vdW": [0.3, 3.4, 5.6], "RPBE": [9.9, 11.4, 12.4], "range": [11.4, 9.4, 8.0], "range_without_RPBE": [1.9, 1.6, 1.3]}}, "in_rev-vdW-DF2": {"bonded": "Al to 4 Al and 1 Ru; C to 1 Al; Cl to 1 Al", "bonds_to_the_slab_Å": {"Al1–Al(s)": [2.59, 2.82, 2.86, 3.03], "Al1–Ru(s)": [2.59], "C6–Al(s)": [2.26], "Cl10–Al(s)": [2.4]}, "own_bonds_Å": {"Al1–C2": 1.98, "Al1–C6": 2.13, "Al1–Cl10": 2.35}, "bader_charge_e": -0.38, "bader_charges_e": {"Al1": 2.1, "C2": -0.7, "C6": -0.87, "Cl10": -0.89}, "work_function_eV": {"clean": 3.36, "with_it": 3.67}, "d_band_centre_of_the_bonded_atoms_when_clean_eV": -1.24, "largest_move_of_a_slab_atom_Å": 0.45, "wavenumbers_cm-1": "61 86 101 140 146 175 178 187 201 218 286 317 429 541 598 624 645 669 1181 1201 1383 1387 1393 1397 2904 2908 2958 2970 2989 3003", "poses_and_their_eV_above_it_on_the_structures_mesh": [["Al to 4 Al and 1 Ru; C to 1 Al; Cl to 1 Al", 0.0], ["Al to 1 Al; Cl to 1 Al", 0.67]], "structure_Å": "Al1 0.00 0.00 1.77; C2 -0.95 -1.13 3.09; H3 -0.75 -0.76 4.11; H4 -0.62 -2.18 3.05; H5 -2.05 -1.14 2.97; C6 -0.54 1.95 2.45; H7 0.16 1.82 3.30; H8 -1.57 1.80 2.82; H9 -0.44 3.02 2.22; Cl10 2.22 0.05 2.55; Ru(s) 0.07 -0.21 -0.82; Al(s) 2.30 0.20 0.16; Al(s) -2.15 -0.69 0.01; Al(s) 0.50 -2.42 0.02; Al(s) -0.39 2.02 0.19"}, "run_times": ["a search for a fragment's poses with the learned potential PET-MAD (94 atoms): 673 s on 16 vCPUs (AMD EPYC).", "relaxations with a learned potential, and not DFT (94 atoms): 12 s on one shared H100.", "rev-vdW-DF2 relaxation of a slab, 3 runs (84 to 94 atoms): 28 to 243 s each on 16 vCPUs (AMD EPYC, Intel Xeon).", "rev-vdW-DF2 single point on a slab, with a search for lower electronic states, 3 runs (84 to 94 atoms): 16 to 354 s each on 16 vCPUs (AMD EPYC).", "r²SCAN+rVV10 single point on a slab, with a search for lower electronic states, 2 runs (84 to 94 atoms): 105 to 193 s each on 16 vCPUs (AMD EPYC).", "optB88-vdW single point on a slab, with a search for lower electronic states, 2 runs (84 to 94 atoms): 30 to 70 s each on 16 vCPUs (AMD EPYC).", "RPBE single point on a slab, with a search for lower electronic states, 2 runs (84 to 94 atoms): 25 to 53 s each on 16 vCPUs (AMD EPYC).", "rev-vdW-DF2 force constants of an adsorbate by finite differences in the DFT code, 2 runs (94 atoms): 465 to 524 s each on 16 vCPUs (AMD EPYC)."]}